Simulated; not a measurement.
{"formula": "RbCe2SbS8", "space_group": "Cm", "property": "band gap", "method": {"name": "HSE06, without phonons or spin–orbit coupling, but for the values that name the coupling", "program": "dft", "known_error": "In our three tests on gaps that end in an empty f level, HSE06 without spin–orbit coupling lay 0 to 1.1 eV above the measured optical gap."}, "notes": ["HSE06's band edges were sought on its k-mesh, at points where the ground state's bands lie at or near their edges, and where its own levels pointed to a narrower gap. So a place that symmetry doesn't fix is usually taken from those bands, and is only rough.", "The change that spin–orbit coupling makes to the gap is from HSE06 made self-consistent with it.", "Coordinates of k are in the reciprocal axes of the conventional cell.", "The remaining notes are on the crystal's structure and ground state.", "r²SCAN leaves the 4f electron of trivalent Ce at the Fermi level, which can make an insulator a metal. A partly filled 4f shell has several states in r²SCAN, and a calculation can end in one that is up to 0.1 eV per atom above the lowest."], "caution": "The crystal's structure or ground state is in some doubt; see the notes after the results.", "structure": {"cell": {"a": 8.073, "b": 11.211, "c": 7.159, "beta": 106.63}, "sites": [["Rb", "2a", 0, 0, 0], ["Ce", "4b", 0.1308, 0.2497, 0.5331], ["Sb", "2a", 0.4579, 0, 0.839], ["S", "2a", 0.1622, 0, 0.6198], ["S", "2a", 0.6434, 0, 0.6225], ["S", "4b", 0.3208, 0.167, 0.2809], ["S", "4b", 0.3156, 0.3502, 0.293], ["S", "4b", 0.4487, 0.238, 0.8012]], "relaxed_in": "r²SCAN+rVV10", "starting_structure": "a guess, made by putting other elements into another crystal's structure, and relaxing or resizing it with learned potentials"}, "values": {"band_gap_eV": 1.9, "gap_type": "direct", "valence_top_at": "near k = (0.12, 0, 0.2)", "conduction_bottom_at": "near k = (0.12, 0, 0.2)", "least_direct_gap_eV": 1.9, "band_gap_with_spin_orbit_eV": 1.74, "least_direct_gap_with_spin_orbit_eV": 1.74}, "ground_state": {"method": "r²SCAN+rVV10", "program": "dft", "energy_above_hull_meV_per_atom": 4, "band_gap_eV": 1.1, "band_gap_with_spin_orbit_eV": 0.96, "magnetic_order": "none"}, "notes_on_the_results": {"notes": ["The conduction bands are as low at Γ, to within 0.01 eV.", "The remaining notes are on the crystal's structure and ground state.", "Its Ce comes out tetravalent, with no moment, which is doubtful in a compound without N, O, F or Cl: in our tests Ce was trivalent in all 30 such compounds that had a gap and a measured structure, though most of their formulas ask for that. So the real crystal, if it exists, may have moments on Ce, and then a narrower gap or none, whatever the method's usual error."]}, "run_times": {"this_property": ["HSE06 single point with band energies, 2 runs (12 atoms): 46 s (18 k-points, bands at 4 k-points) and 2.4 min (45 k-points, bands at 8 k-points) on 16 vCPUs (AMD EPYC).", "HSE06+SOC single point with band energies (12 atoms, 18 k-points, bands at 4 k-points): 12 min on 16 vCPUs (Intel Xeon).", "Together these used 4.2 vCPU-hours."]}}